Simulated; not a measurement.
{"formula": "Na3Cr2ZrS6", "space_group": "C2/m", "property": "magnetic ground state among collinear orders", "method": {"name": "r²SCAN", "program": "dft", "known_error": "On metals of V to Ni other than oxides and halides in our tests, it told rightly whether a magnet has a net moment or is an antiferromagnet in 82 of 96, made strong magnets' net moments 14% too large on average, and gave moments to 13 of 22 that have no magnetic order. Its competing phases and elements may have used any of our builds. Put on one zero, their energies agreed within 0.13 meV per atom in nine of ten, but about one magnetic run in fifty ended in another state."}, "notes": ["The moments are spins alone, and a site's is that within a sphere whose radius is about 0.4 of its atom's shortest bond.", "A label such as S1 counts that element's sites, in the structure's order.", "Plain r²SCAN's moments in the antiferromagnetic metals that we tested were about right where the measured ones are large, but 1 to 2 μB too high where those are about 2 μB or less. Plain r²SCAN also gives moments, small or large, to many metals that have no magnetic order.", "Without a U, r²SCAN can turn an insulating sulfide or selenide with moments into a metal, as r²SCAN did GaV₄S₈ in our tests, though most such metals had no gap in HSE06 either.", "r²SCAN puts the magnetic metals Cr, Fe and Co too low in energy beside many of their compounds, so this crystal's energy above the hull may be too high."], "caution": "Some of these results are doubtful; see the notes after them.", "structure": {"cell": {"a": 6.308, "b": 11.047, "c": 6.868, "beta": 107.43}, "sites": [["Na", "2a", 0, 0, 0], ["Na", "4g", 0, 0.3348, 0], ["Cr", "4h", 0, 0.1689, 0.5], ["Zr", "2d", 0, 0.5, 0.5], ["S", "4i", 0.229, 0, 0.7101], ["S", "8j", 0.2463, 0.3301, 0.7113]], "relaxed_in": "r²SCAN", "starting_structure": "a calculated one from the Alexandria database"}, "values": {"magnetic_order": "antiferromagnetic", "kind_of_order_is_decided_in_this_method": true, "net_moment_μB_per_formula_unit": 0.0, "site_moments_μB": {"Cr": [3.08, -3.08], "Zr": [0.07, -0.07], "S1": [0.04, -0.04]}, "list_of_orders": [{"order": "the ground state's order (spins opposed in all of the Cr–Cr pairs at 3.66 Å, none at 3.69 Å, none at 6.87 Å and all at 6.89 Å)", "energy_meV_per_magnetic_atom": -5.3}, {"order": "spins opposed in all of the Cr–Cr pairs at 3.66 Å, none at 3.69 Å, all at 6.87 Å and none at 6.89 Å", "energy_meV_per_magnetic_atom": -3.1}, {"order": "parallel spins", "energy_meV_per_magnetic_atom": 0}, {"order": "spins opposed in none of the Cr–Cr pairs at 3.66 Å, none at 3.69 Å, all at 6.87 Å and all at 6.89 Å", "energy_meV_per_magnetic_atom": 3.2}]}, "ground_state": {"method": "r²SCAN", "program": "dft", "energy_above_hull_meV_per_atom": 34}, "notes_on_the_results": {"notes": ["By their coarse meshes of k-points, the list's energies can be several meV off.", "Spins are opposed in all of the Cr–Cr pairs at 3.63 Å and in none at 3.73 Å. The spins form alternating (100) layers, 3.0 Å apart.", "This is the lowest state found from 13 collinear starts. The list's distances and energies, per Cr, are from rougher runs with fewer k-points, on the structure relaxed from parallel spins. With the two compared states relaxed and with the full k-points, this state lies 7.4 meV per Cr below parallel spins. The list leaves out further states, from +7.3 up.", "The ground state's Fermi level lies about 0.2 eV above a gap of about 1.5 eV, with 2 electrons between them for every 24 atoms."]}}